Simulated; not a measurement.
{"film": "amorphous Y₂O₃", "gas": "NH₃", "bond": "Y–O", "reaction": "Y–O + NH₃ → Y–NH₂ + H–O", "method": "Plane-wave PAW DFT in VASP 6.6.1, at Γ, in fixed periodic cells with one molecule and no spin. The learned potential PET-MAD, with D3(BJ), proposed paths from each bond's roomiest sides, chose the bonds that DFT repeats, and chose the optimiser's steps. r²SCAN+rVV10 converged every minimum and saddle on its own forces at 400 eV, and relaxed down both sides of each saddle. Vibrations, and the energies that an outcome or a doubt quotes, are also at those settings. The other energies are single points at those structures, at 600 eV and with harder PAW datasets for most non-metals, in r²SCAN+rVV10, r²SCAN, rev-vdW-DF2 and PBE0-D3(BJ), of which the last three may prefer other structures. The top and the products were also tried as a triplet and with opposed spins, in r²SCAN+rVV10.", "cells": "The film is modelled by 6 periodic cells, with no surface, which were chosen from 12 for a low energy and a wide gap. First the learned potential PET-MAD-S 1.6 quenched them from the melt at a median of about 600 K/ps, with springs to keep hot anions from pairing. r²SCAN, in an earlier build of our DFT code, then aged each by keeping whichever of over 100 local disturbances lowered it, and r²SCAN+rVV10 relaxed it to zero stress. This record uses 3 of them, with their atoms relaxed again in VASP.", "atoms_in_a_cell": {"O": 63, "Y": 42}, "check_against_measurements": "These reactions missed our check against the literature, which is thin, and covers only H₂O and H₂ at Si–O, Ge–O, Si–Si and Si–N. With zero-point energies, r²SCAN+rVV10's lowest energies of reaction were 0.5 to 1.6 eV under four measured enthalpies, in silica, a sodium silicate and amorphous silicon, with one sign right. That mean error of 1.1 eV, or 530% of their size, misses both our first mark of 35% and the looser 0.3 eV that replaced it. Looking afterwards, we found each measured value between our lowest and typical ones, so these quickly made cells' most strained bonds are probably weaker than those that such measurements see. Only two of three measured orders were right, as H₂ came out harder to free from silicon than from its nitride. Two barriers met their mark of 25% on average, which says little: H₂'s release from silicon was 36% too high, and SiO₂'s typical barrier for H₂O matched a value that a model only extrapolates from the growth of cracks.", "known_errors": "In 14 such reactions of small molecules, all four functionals put the top too low against CCSD(T), by 0.16 to 0.23 eV on average (12 to 18%). So their agreement doesn't bound the error, and a rate may be 10³ to 10⁴ times too high at 25 °C, though tunnelling would raise the true one. Their energies of reaction were 0.03 to 0.05 eV off (4 to 8%). At 26 bonds in films, none of them a sulphide or selenide, our second DFT code agreed in r²SCAN+rVV10 to about 0.01 eV (1 to 2%). So did a 2×2×2 mesh, but for In₂O₃ and silicon's Si–Si, where it was 0.05 to 0.08 eV higher (3 to 13%). The search can miss the molecule's lowest pose near a bond, which leaves a barrier too low. The rest is by the learned potential. In a cell twice as wide, tops moved by 0.05 eV on average (3%) and products by 0.08 eV (13%), mostly down. The choice of random bonds leaves a typical value unsure by about 0.2 eV (11% of a top, and 27% of an energy of reaction), and a lowest value depends on these cells' few most strained bonds. The search is less sure in a film with a metal. In three of six such cases, twice the effort found a top or products 0.3 to 0.4 eV lower (about half the lowest values' mean size). It moved medians by up to 0.4 eV (45% of their mean size) for H₂O, and by up to 1.9 eV (160%) for HBr in Al₂O₃, so a large molecule's typical values in a dense film mean little.", "definitions": "The molecule H–Y splits across one of the film's bonds M–X, to give M–Y and X–H. Here M is Y, X is O, and Y is the molecule's N. At a metal, Y usually ends among several cations, of which M is only one and needn't be the nearest, so a film's different bonds can give much the same products. Energies over the free gas include the strain of making room in a cell of fixed volume, which a surface would spare, and which can outweigh the bonds' own energies in a dense film or for a large molecule. The molecule reacts alone, inside the film. A second molecule, a surface, a charge or a radical can lower the barrier greatly. Other reactions, as where H goes to an atom that isn't bonded to M, weren't searched, and may be easier or end lower. These products too may lie lower once they have moved further apart. The top is the path's highest saddle, and the barrier counts from the lowest minimum found before it, which is usually the intact molecule near the bond or bound to M. Its way through the film to that minimum isn't included, and may be the slower step. The potential also proposed other forms of the molecule and of the products near the path's two ends, and the ways between those and the path weren't followed. The energy of reaction is that of the products' lowest form found. Where the film relaxed lower once the gas was taken away, energies count from that. Rates are for one bond, by harmonic transition-state theory, with no tunnelling or back reaction. Only the molecule, M, X and X's own H vibrate, none more softly than 60 cm⁻¹. A prefactor goes with the barrier as given, and so holds the zero-point term. The rate at 1 bar is the rate once there times the chance that a molecule is there, in equilibrium with an ideal gas, and free energies have each gas at 1 bar. The film needn't last at these temperatures.", "search": "The cells have 736 such bonds. The potential searched 24 at random, and 24 more whose tops or products were their cell's lowest in a quicker look at the rest. At the random ones it found a saddle at 14, products that didn't last at 4, other bonds reacting too or instead at 2, no path at 2, the molecule splitting at another bond first at 1 and the molecule falling apart once it was put there at 1. Those counts aren't DFT's.", "summary_eV": {"the lowest top over the free gas": {"r²SCAN+rVV10": -0.21, "r²SCAN": 0.14, "rev-vdW-DF2": -0.03, "PBE0-D3(BJ)": -0.14, "note": "M and X stay bonded."}, "the barrier at the bond with the lowest top": {"r²SCAN+rVV10": 0.1, "r²SCAN": 0.1, "rev-vdW-DF2": 0.12, "PBE0-D3(BJ)": 0.06, "note": "M and X stay bonded."}, "the lowest energy of reaction": {"r²SCAN+rVV10": -0.62, "r²SCAN": -0.32, "rev-vdW-DF2": -0.38, "PBE0-D3(BJ)": -0.91, "note": "With the gas taken from the path's start, the film relaxes to a form 1.18 eV over its first, so energies over the bare film may be too high by as much, and the barrier off by as much."}, "a typical top over the free gas": {"r²SCAN+rVV10": 1.63, "r²SCAN": 1.95, "rev-vdW-DF2": 1.78, "PBE0-D3(BJ)": 1.54, "note": "It's over 3 bonds. The potential found a path of this reaction's own at only 15 of 24 random bonds. M and X stay bonded at 3 of them. A doubt at one of them: With the gas taken from the path's start, the film relaxes to a form 0.52 eV over its first, so energies over the bare film may be too high by as much, and the barrier off by as much. A doubt at one of them: With the gas taken from the path's start, the film relaxes to a form 0.16 eV over its first, so energies over the bare film may be too high by as much, and the barrier off by as much."}, "a typical barrier": {"note": "None is given at a metal, where it would mostly measure dragging a bound molecule from another cation to a crowded bond."}, "a typical energy of reaction": {"r²SCAN+rVV10": 0.87, "r²SCAN": 1.18, "rev-vdW-DF2": 1.07, "note": "It's over 3 bonds. The potential found a path of this reaction's own at only 15 of 24 random bonds. A rearrangement of the film's own is taken out of it. M and X stay bonded at 3 of them. A doubt at one of them: With the gas taken from the path's start, the film relaxes to a form 0.52 eV over its first, so energies over the bare film may be too high by as much, and the barrier off by as much. A doubt at one of them: With the gas taken from the path's start, the film relaxes to a form 0.16 eV over its first, so energies over the bare film may be too high by as much, and the barrier off by as much."}}, "methods_agree_on": {"the sign of the lowest energy of reaction": true, "the sign of a typical energy of reaction": true, "the order of the bonds' tops": false, "the order of their energies of reaction": true}, "bonds": [{"cell": 1, "atoms_M_and_X": [82, 24], "chosen_for": "being typical", "outcome": "The path has 2 saddles. The barrier counts from another minimum of the molecule's, which lies 0.06 eV under the path's start. The molecule rests on another atom than M, and the barrier includes its move from there, where it may split more easily. M and X stay bonded in the products.", "over_the_free_gas_and_the_bare_film_eV": {"before the top": {"r²SCAN+rVV10": 0.82, "r²SCAN": 1.15, "rev-vdW-DF2": 0.97, "PBE0-D3(BJ)": 0.86}, "top": {"r²SCAN+rVV10": 1.89, "r²SCAN": 2.22, "rev-vdW-DF2": 2.05, "PBE0-D3(BJ)": 1.82}, "products": {"r²SCAN+rVV10": 1.38, "r²SCAN": 1.73, "rev-vdW-DF2": 1.55, "PBE0-D3(BJ)": 1.38}}, "barrier_eV": {"r²SCAN+rVV10": 1.07, "r²SCAN": 1.07, "rev-vdW-DF2": 1.08, "PBE0-D3(BJ)": 0.96}, "r²SCAN+rVV10": {"zero-point_energies_to_add_eV": {"before the top": 0.09, "top": 0.1, "products": 0.12}, "top's_imaginary_wavenumber_with_the_rest_of_the_film_held_per_cm": 537, "each_step's_start,_saddle_and_end_over_the_path's_start,_at_the_search's_settings,_eV": [[0.0, 0.77, 0.58], [0.58, 1.04, 0.53]], "bare_film": {"M's_neighbours_Å": "O 2.21, O 2.26, O 2.27, O 2.28, O 2.31, O 2.50", "X's_neighbours_Å": "Y 2.19, Y 2.21, Y 2.26, Y 2.33", "angles_at_X_from_M_degrees": [94, 106, 132], "distances_Å": {"M–X": 2.21}, "Bader_charges": {"M": 2.18, "X": -1.44}, "gap_at_Γ_eV": {"r²SCAN+rVV10": 4.28, "PBE0-D3(BJ)": 6.05}}, "before the top": {"distances_Å": {"M–X": 2.26, "M–Y": 3.68, "Y–H": 1.06, "X–H": 1.54}, "Bader_charges": {"M": 2.19, "X": -1.43, "Y": -1.47, "H": 0.49}, "Y's_neighbours_Å": "H 1.02, H 1.05, H 1.06, Y 2.43, Y 2.59, Y 2.81", "other_bonds_changed": {"made": {"O–Y": 6, "Y–N(Y)": 2}, "parted": {"O–Y": 3}}, "gap_at_Γ_eV": {"r²SCAN+rVV10": 4.16, "PBE0-D3(BJ)": 5.96}}, "top": {"distances_Å": {"M–X": 2.52, "M–Y": 2.63, "Y–H": 1.95, "X–H": 0.98}, "Bader_charges": {"M": 2.16, "X": -1.38, "Y": -1.51, "H": 0.57}, "other_bonds_changed": {"made": {"O–Y": 1, "Y–N(Y)": 3}, "parted": {"O–Y": 1}}, "gap_at_Γ_eV": {"r²SCAN+rVV10": 3.81, "PBE0-D3(BJ)": 5.55}}, "products": {"distances_Å": {"M–X": 2.45, "M–Y": 2.5, "Y–H": 3.62, "X–H": 0.99}, "Bader_charges": {"M": 2.19, "X": -1.4, "Y": -1.49, "H": 0.59}, "Y's_neighbours_Å": "H 1.03, H 1.03, Y 2.40, Y 2.49, Y 2.50, Y 2.83, Y 2.99", "other_bonds_changed": {"made": {"O–Y": 1, "Y–N(Y)": 2}, "parted": {"O(X)–Y": 1, "O–Y": 1}}, "gap_at_Γ_eV": {"r²SCAN+rVV10": 3.98, "PBE0-D3(BJ)": 5.72}}, "rates": {"25 °C": {"log10_prefactor_per_s": 12.6, "log10_rate_once_there_per_s": -5.4, "log10_rate_at_1_bar_per_s": -28.6, "its_range_over_the_methods": [-34.2, -27.5], "free_energy_of_reaction_eV": 1.97}, "400 °C": {"log10_prefactor_per_s": 13.0, "log10_rate_once_there_per_s": 5.0, "log10_rate_at_1_bar_per_s": -10.1, "its_range_over_the_methods": [-12.6, -9.6], "free_energy_of_reaction_eV": 2.62}, "900 °C": {"log10_prefactor_per_s": 13.1, "log10_rate_once_there_per_s": 8.5, "log10_rate_at_1_bar_per_s": -3.6, "its_range_over_the_methods": [-5.1, -3.4], "free_energy_of_reaction_eV": 3.44}}}, "doubts": ["Some of these results are doubtful; see the notes after them."], "notes_on_the_results": {"doubts": ["With the gas taken from the path's start, the film relaxes to a form 0.52 eV over its first, so energies over the bare film may be too high by as much, and the barrier off by as much."]}}, {"cell": 1, "atoms_M_and_X": [90, 31], "chosen_for": "low products", "outcome": "The path has one saddle. The products' lowest form is 0.71 eV under the path's own end.", "over_the_free_gas_and_the_bare_film_eV": {"before the top": {"r²SCAN+rVV10": 0.16, "r²SCAN": 0.48, "rev-vdW-DF2": 0.34, "PBE0-D3(BJ)": 0.06}, "top": {"r²SCAN+rVV10": 0.45, "r²SCAN": 0.78, "rev-vdW-DF2": 0.63, "PBE0-D3(BJ)": 0.38}, "products": {"r²SCAN+rVV10": -0.62, "r²SCAN": -0.32, "rev-vdW-DF2": -0.38, "PBE0-D3(BJ)": -0.91}}, "barrier_eV": {"r²SCAN+rVV10": 0.29, "r²SCAN": 0.29, "rev-vdW-DF2": 0.29, "PBE0-D3(BJ)": 0.31}, "r²SCAN+rVV10": {"zero-point_energies_to_add_eV": {"before the top": 0.11, "top": -0.03, "products": 0.08}, "top's_imaginary_wavenumber_with_the_rest_of_the_film_held_per_cm": 861, "bare_film": {"M's_neighbours_Å": "O 2.22, O 2.27, O 2.33, O 2.37, O 2.42, O 2.74, O 2.81", "X's_neighbours_Å": "Y 2.21, Y 2.32, Y 2.33, Y 2.55", "angles_at_X_from_M_degrees": [103, 132, 139], "distances_Å": {"M–X": 2.33}, "Bader_charges": {"M": 2.25, "X": -1.43}, "gap_at_Γ_eV": {"r²SCAN+rVV10": 4.28, "PBE0-D3(BJ)": 6.05}}, "before the top": {"distances_Å": {"M–X": 4.12, "M–Y": 2.8, "Y–H": 1.03, "X–H": 1.92}, "Bader_charges": {"M": 2.19, "X": -1.43, "Y": -1.43, "H": 0.43}, "Y's_neighbours_Å": "H 1.03, H 1.03, H 1.06, Y 2.52, Y 2.80, Y 2.85", "other_bonds_changed": {"made": {"O–Y": 2, "O(X)–Y": 1, "Y–N(Y)": 1}, "parted": {"O–Y": 2, "O(X)–Y": 1, "O–Y(M)": 1}}, "gap_at_Γ_eV": {"r²SCAN+rVV10": 4.18, "PBE0-D3(BJ)": 5.97}}, "top": {"distances_Å": {"M–X": 3.72, "M–Y": 2.7, "Y–H": 1.28, "X–H": 1.23}, "Bader_charges": {"M": 2.21, "X": -1.41, "Y": -1.52, "H": 0.54}, "other_bonds_changed": {"made": {"O–Y": 2, "O(X)–Y": 1, "Y–N(Y)": 2}, "parted": {"O–Y": 2, "O(X)–Y": 1}}, "gap_at_Γ_eV": {"r²SCAN+rVV10": 4.12, "PBE0-D3(BJ)": 5.92}}, "products": {"distances_Å": {"M–X": 5.82, "M–Y": 2.5, "Y–H": 5.72, "X–H": 1.01}, "Bader_charges": {"M": 2.22, "X": -1.43, "Y": -1.52, "H": 0.62}, "Y's_neighbours_Å": "H 1.03, H 1.04, Y 2.39, Y 2.50, Y 2.50", "other_bonds_changed": {"made": {"O–Y": 2, "O(X)–Y": 3, "Y–N(Y)": 2}, "parted": {"O–Y": 3, "O(X)–Y": 3}}, "gap_at_Γ_eV": {"r²SCAN+rVV10": 4.29, "PBE0-D3(BJ)": 6.04}}, "atoms_about_M_at_the_top_Å": "Y(M) 0.00 0.00 0.00; O 0.90 -0.97 -1.79; O -2.09 0.78 -0.01; O 1.30 -1.51 1.10; O 1.21 1.72 -1.03; O -1.47 -1.82 0.15; H 0.23 2.17 1.38; H 0.35 0.96 2.49; N(Y) 0.91 1.64 1.94; H(H) 2.05 1.12 1.66; O -1.19 0.00 2.75; O(X) 3.25 0.89 1.59; Y 2.74 2.83 0.37; Y 2.63 -1.52 2.86; O 3.98 1.72 -1.07; Y 5.00 0.12 0.13; Y 1.10 3.80 3.21; O 4.66 -1.30 1.90; Y 3.52 1.63 3.73; O 3.33 3.52 2.48", "rates": {"25 °C": {"log10_prefactor_per_s": 15.1, "log10_rate_once_there_per_s": 10.2, "log10_rate_at_1_bar_per_s": -2.4, "its_range_over_the_methods": [-7.9, -1.2], "free_energy_of_reaction_eV": -0.07}, "400 °C": {"log10_prefactor_per_s": 14.0, "log10_rate_once_there_per_s": 11.8, "log10_rate_at_1_bar_per_s": 1.3, "its_range_over_the_methods": [-1.1, 1.9], "free_energy_of_reaction_eV": 0.59}, "900 °C": {"log10_prefactor_per_s": 13.7, "log10_rate_once_there_per_s": 12.5, "log10_rate_at_1_bar_per_s": 2.8, "its_range_over_the_methods": [1.4, 3.1], "free_energy_of_reaction_eV": 1.41}}}, "doubts": ["Some of these results are doubtful; see the notes after them."], "notes_on_the_results": {"doubts": ["With the gas taken from the path's start, the film relaxes to a form 1.18 eV over its first, so energies over the bare film may be too high by as much, and the barrier off by as much."]}}, {"cell": 2, "atoms_M_and_X": [68, 57], "chosen_for": "a low top", "outcome": "The path has one saddle. With the final settings and zero-point energies next to no barrier is left, so it has no rate. M and X stay bonded in the products.", "over_the_free_gas_and_the_bare_film_eV": {"before the top": {"r²SCAN+rVV10": -0.31, "rev-vdW-DF2": -0.15, "PBE0-D3(BJ)": -0.2}, "top": {"r²SCAN+rVV10": -0.21, "r²SCAN": 0.14, "rev-vdW-DF2": -0.03, "PBE0-D3(BJ)": -0.14}, "products": {"r²SCAN+rVV10": -0.53, "r²SCAN": -0.19, "rev-vdW-DF2": -0.29, "PBE0-D3(BJ)": -0.53}}, "barrier_eV": {"r²SCAN+rVV10": 0.1, "r²SCAN": 0.1, "rev-vdW-DF2": 0.12, "PBE0-D3(BJ)": 0.06}, "r²SCAN+rVV10": {"zero-point_energies_to_add_eV": {"before the top": 0.1, "top": -0.02, "products": 0.1}, "top's_imaginary_wavenumber_with_the_rest_of_the_film_held_per_cm": 692, "bare_film": {"M's_neighbours_Å": "O 2.12, O 2.22, O 2.23, O 2.25, O 2.28", "X's_neighbours_Å": "Y 2.12, Y 2.23, Y 2.36, Y 2.65", "angles_at_X_from_M_degrees": [96, 98, 160], "distances_Å": {"M–X": 2.12}, "Bader_charges": {"M": 2.16, "X": -1.45}, "gap_at_Γ_eV": {"r²SCAN+rVV10": 4.14, "PBE0-D3(BJ)": 5.94}}, "before the top": {"distances_Å": {"M–X": 2.31, "M–Y": 2.66, "Y–H": 1.05, "X–H": 1.78}, "Bader_charges": {"M": 2.2, "X": -1.43, "Y": -1.49, "H": 0.47}, "Y's_neighbours_Å": "H 1.03, H 1.05, H 1.05, Y 2.60, Y 2.66, Y 2.77", "other_bonds_changed": {"made": {"O–Y": 2, "O–Y(M)": 1, "O(X)–Y": 1, "Y–N(Y)": 2}, "parted": {"O–Y": 4, "O(X)–Y": 1}}, "gap_at_Γ_eV": {"r²SCAN+rVV10": 4.19, "PBE0-D3(BJ)": 5.97}}, "top": {"distances_Å": {"M–X": 2.36, "M–Y": 2.61, "Y–H": 1.24, "X–H": 1.29}, "Bader_charges": {"M": 2.2, "X": -1.4, "Y": -1.52, "H": 0.51}, "other_bonds_changed": {"made": {"O–Y": 2, "O–Y(M)": 1, "O(X)–Y": 1, "Y–N(Y)": 2}, "parted": {"O–Y": 4, "O(X)–Y": 2}}, "gap_at_Γ_eV": {"r²SCAN+rVV10": 4.2, "PBE0-D3(BJ)": 5.99}}, "products": {"distances_Å": {"M–X": 2.4, "M–Y": 2.69, "Y–H": 1.87, "X–H": 0.99}, "Bader_charges": {"M": 2.2, "X": -1.4, "Y": -1.54, "H": 0.59}, "Y's_neighbours_Å": "H 1.02, H 1.04, Y 2.44, Y 2.47, Y 2.69", "other_bonds_changed": {"made": {"O–Y": 2, "O–Y(M)": 1, "O(X)–Y": 1, "Y–N(Y)": 2}, "parted": {"O–Y": 3, "O(X)–Y": 2}}, "gap_at_Γ_eV": {"r²SCAN+rVV10": 4.25, "PBE0-D3(BJ)": 6.04}}, "rates": {"25 °C": {"free_energy_of_reaction_eV": 0.04}, "400 °C": {"free_energy_of_reaction_eV": 0.69}, "900 °C": {"free_energy_of_reaction_eV": 1.51}}}}, {"cell": 2, "atoms_M_and_X": [99, 45], "chosen_for": "being typical", "outcome": "The path has one saddle. The molecule rests on another atom than M, and the barrier includes its move from there, where it may split more easily. M and X stay bonded in the products.", "over_the_free_gas_and_the_bare_film_eV": {"top": {"r²SCAN+rVV10": 1.46, "r²SCAN": 1.74, "rev-vdW-DF2": 1.63, "PBE0-D3(BJ)": 1.11}, "products": {"r²SCAN+rVV10": 0.45, "r²SCAN": 0.74, "rev-vdW-DF2": 0.68, "PBE0-D3(BJ)": 0.15}}, "r²SCAN+rVV10": {"zero-point_energies_to_add_eV": {"before the top": 0.1, "top": -0.02, "products": 0.08}, "top's_imaginary_wavenumber_with_the_rest_of_the_film_held_per_cm": 1064, "film_relaxed_lower_by_eV": 0.04, "bare_film": {"M's_neighbours_Å": "O 2.20, O 2.22, O 2.27, O 2.31, O 2.32, O 2.44", "X's_neighbours_Å": "Y 2.24, Y 2.30, Y 2.37, Y 2.44", "angles_at_X_from_M_degrees": [100, 106, 142], "distances_Å": {"M–X": 2.44}, "Bader_charges": {"M": 2.21, "X": -1.47}, "gap_at_Γ_eV": {"r²SCAN+rVV10": 4.17, "PBE0-D3(BJ)": 5.95}}, "before the top": {"distances_Å": {"M–X": 2.38, "M–Y": 3.06, "Y–H": 1.04, "X–H": 4.14}, "Bader_charges": {"M": 2.2, "X": -1.47, "Y": -1.5, "H": 0.45}, "Y's_neighbours_Å": "H 1.04, H 1.04, H 1.08, Y 2.55, Y 2.71, Y 2.82", "other_bonds_changed": {"made": {"O–Y": 2, "Y–N(Y)": 2}, "parted": {"O–Y": 3}}, "gap_at_Γ_eV": {"r²SCAN+rVV10": 4.34, "PBE0-D3(BJ)": 6.12}}, "top": {"distances_Å": {"M–X": 2.69, "M–Y": 2.48, "Y–H": 1.3, "X–H": 1.24}, "Bader_charges": {"M": 2.18, "X": -1.41, "Y": -1.52, "H": 0.49}, "other_bonds_changed": {"made": {"Y–N(Y)": 1}}, "gap_at_Γ_eV": {"r²SCAN+rVV10": 4.05, "PBE0-D3(BJ)": 5.84}}, "products": {"distances_Å": {"M–X": 2.63, "M–Y": 2.54, "Y–H": 3.0, "X–H": 1.0}, "Bader_charges": {"M": 2.22, "X": -1.42, "Y": -1.57, "H": 0.6}, "Y's_neighbours_Å": "H 1.02, H 1.05, Y 2.31, Y 2.50, Y 2.54, Y 2.94", "other_bonds_changed": {"made": {"O–Y": 2, "Y–N(Y)": 2}}, "gap_at_Γ_eV": {"r²SCAN+rVV10": 3.7, "PBE0-D3(BJ)": 5.48}}, "atoms_about_M_at_the_top_Å": "Y(M) 0.00 0.00 0.00; O 0.37 -0.84 1.96; H(H) -1.65 1.20 -0.76; O 1.72 -1.18 -0.63; O 0.91 1.40 -1.52; O 0.78 1.79 1.19; H -1.87 -0.54 -1.46; O -1.72 -1.72 -0.39; N(Y) -1.64 0.43 -1.81; H -0.81 0.36 -2.39; O(X) -1.99 1.80 0.27; Y -0.85 3.26 1.81; Y -3.44 1.86 -1.70; O -1.66 3.49 -2.27; Y -3.87 1.90 1.56; O -0.95 0.80 -4.46; Y -2.57 -0.60 -4.32; O -4.22 0.01 -2.90", "rates": {"25 °C": {"log10_prefactor_per_s": 14.7, "log10_rate_at_1_bar_per_s": -19.5, "its_range_over_the_methods": [-24.2, -13.7], "free_energy_of_reaction_eV": 1.0}, "400 °C": {"log10_prefactor_per_s": 13.9, "log10_rate_at_1_bar_per_s": -6.2, "its_range_over_the_methods": [-8.3, -3.7], "free_energy_of_reaction_eV": 1.64}, "900 °C": {"log10_prefactor_per_s": 13.7, "log10_rate_at_1_bar_per_s": -1.5, "its_range_over_the_methods": [-2.7, 0.0], "free_energy_of_reaction_eV": 2.46}}}}, {"cell": 3, "atoms_M_and_X": [84, 12], "chosen_for": "being typical", "outcome": "The path has one saddle. With the final settings and zero-point energies next to no barrier is left, so it has no rate. The products' lowest form is 0.59 eV under the path's own end. With the molecule's atoms taken from the products, the film relaxes 0.12 eV under this bond's reference, so their energy counts from that film. The steps' energies, and any difference from the path's start or end, don't allow for that. M and X stay bonded in the products.", "over_the_free_gas_and_the_bare_film_eV": {"before the top": {"r²SCAN+rVV10": 1.51, "r²SCAN": 1.84, "rev-vdW-DF2": 1.62, "PBE0-D3(BJ)": 1.61}, "top": {"r²SCAN+rVV10": 1.55, "r²SCAN": 1.89, "rev-vdW-DF2": 1.67, "PBE0-D3(BJ)": 1.68}, "products": {"r²SCAN+rVV10": 0.77, "r²SCAN": 1.08, "rev-vdW-DF2": 0.99}}, "barrier_eV": {"r²SCAN+rVV10": 0.05, "r²SCAN": 0.05, "rev-vdW-DF2": 0.05, "PBE0-D3(BJ)": 0.07}, "r²SCAN+rVV10": {"zero-point_energies_to_add_eV": {"before the top": 0.12, "top": 0.01, "products": 0.07}, "top's_imaginary_wavenumber_with_the_rest_of_the_film_held_per_cm": 151, "bare_film": {"M's_neighbours_Å": "O 2.16, O 2.21, O 2.24, O 2.25, O 2.41, O 2.48", "X's_neighbours_Å": "Y 2.16, Y 2.21, Y 2.38, Y 2.76", "angles_at_X_from_M_degrees": [87, 100, 105], "distances_Å": {"M–X": 2.16}, "Bader_charges": {"M": 2.19, "X": -1.44}, "gap_at_Γ_eV": {"r²SCAN+rVV10": 4.2, "PBE0-D3(BJ)": 5.98}}, "before the top": {"distances_Å": {"M–X": 2.45, "M–Y": 2.5, "Y–H": 1.07, "X–H": 1.54}, "Bader_charges": {"M": 2.18, "X": -1.45, "Y": -1.46, "H": 0.46}, "Y's_neighbours_Å": "H 1.04, H 1.05, H 1.07, Y 2.50, Y 2.50, Y 2.82, Y 2.99", "other_bonds_changed": {"made": {"O–Y": 6, "O–Y(M)": 1, "Y–N(Y)": 1}, "parted": {"O–Y(M)": 2, "O–Y": 5}}, "gap_at_Γ_eV": {"r²SCAN+rVV10": 4.17, "PBE0-D3(BJ)": 5.94}}, "top": {"distances_Å": {"M–X": 2.69, "M–Y": 2.46, "Y–H": 1.19, "X–H": 1.3}, "Bader_charges": {"M": 2.18, "X": -1.43, "Y": -1.48, "H": 0.5}, "other_bonds_changed": {"made": {"O–Y": 6, "O–Y(M)": 1, "Y–N(Y)": 1}, "parted": {"O–Y(M)": 2, "O–Y": 5}}, "gap_at_Γ_eV": {"r²SCAN+rVV10": 4.14, "PBE0-D3(BJ)": 5.91}}, "products": {"distances_Å": {"M–X": 2.43, "M–Y": 2.39, "Y–H": 3.38, "X–H": 0.98}, "Bader_charges": {"M": 2.2, "X": -1.4, "Y": -1.58, "H": 0.59}, "Y's_neighbours_Å": "H 1.03, H 1.07, Y 2.39, Y 2.56, Y 2.67, Y 2.68, Y 2.83", "other_bonds_changed": {"made": {"O–Y": 3, "O–Y(M)": 1, "Y–N(Y)": 3}, "parted": {"O–Y(M)": 2, "O–Y": 2}}, "gap_at_Γ_eV": {"r²SCAN+rVV10": 4.13, "PBE0-D3(BJ)": 5.89}}, "rates": {"25 °C": {"free_energy_of_reaction_eV": 1.31}, "400 °C": {"free_energy_of_reaction_eV": 1.94}, "900 °C": {"free_energy_of_reaction_eV": 2.75}}}, "doubts": ["Some of these results are doubtful; see the notes after them."], "notes_on_the_results": {"doubts": ["With the gas taken from the path's start, the film relaxes to a form 0.16 eV over its first, so energies over the bare film may be too high by as much, and the barrier off by as much."]}}, {"cell": 3, "atoms_M_and_X": [95, 14], "chosen_for": "a low top", "outcome": "The path has one saddle. The products' lowest form is 0.05 eV under the path's own end. M and X stay bonded in the products.", "over_the_free_gas_and_the_bare_film_eV": {"before the top": {"r²SCAN+rVV10": -0.38, "r²SCAN": -0.08, "rev-vdW-DF2": -0.21, "PBE0-D3(BJ)": -0.54}, "top": {"r²SCAN+rVV10": -0.13, "r²SCAN": 0.17, "rev-vdW-DF2": 0.06, "PBE0-D3(BJ)": -0.28}, "products": {"r²SCAN+rVV10": -0.45, "r²SCAN": -0.13, "rev-vdW-DF2": -0.21, "PBE0-D3(BJ)": -0.51}}, "barrier_eV": {"r²SCAN+rVV10": 0.25, "r²SCAN": 0.25, "rev-vdW-DF2": 0.27, "PBE0-D3(BJ)": 0.26}, "r²SCAN+rVV10": {"zero-point_energies_to_add_eV": {"before the top": 0.12, "top": -0.03, "products": 0.05}, "top's_imaginary_wavenumber_with_the_rest_of_the_film_held_per_cm": 422, "bare_film": {"M's_neighbours_Å": "O 2.19, O 2.22, O 2.22, O 2.25, O 2.32, O 2.83", "X's_neighbours_Å": "Y 2.19, Y 2.22, Y 2.25", "angles_at_X_from_M_degrees": [113, 124], "distances_Å": {"M–X": 2.19}, "Bader_charges": {"M": 2.19, "X": -1.46}, "gap_at_Γ_eV": {"r²SCAN+rVV10": 4.2, "PBE0-D3(BJ)": 5.98}}, "before the top": {"distances_Å": {"M–X": 2.22, "M–Y": 2.94, "Y–H": 1.05, "X–H": 1.73}, "Bader_charges": {"M": 2.18, "X": -1.44, "Y": -1.41, "H": 0.48}, "Y's_neighbours_Å": "H 1.03, H 1.03, H 1.05, Y 2.38, Y 2.94", "other_bonds_changed": {"made": {"O–Y(M)": 1, "O–Y": 4, "Y–N(Y)": 1}, "parted": {"O–Y": 2}}, "gap_at_Γ_eV": {"r²SCAN+rVV10": 4.1, "PBE0-D3(BJ)": 5.9}}, "top": {"distances_Å": {"M–X": 2.34, "M–Y": 2.7, "Y–H": 1.37, "X–H": 1.14}, "Bader_charges": {"M": 2.19, "X": -1.43, "Y": -1.44, "H": 0.57}, "other_bonds_changed": {"made": {"O–Y": 4, "Y–N(Y)": 1}, "parted": {"O–Y": 2}}, "gap_at_Γ_eV": {"r²SCAN+rVV10": 4.08, "PBE0-D3(BJ)": 5.88}}, "products": {"distances_Å": {"M–X": 2.37, "M–Y": 2.48, "Y–H": 2.74, "X–H": 0.98}, "Bader_charges": {"M": 2.23, "X": -1.41, "Y": -1.41, "H": 0.61}, "Y's_neighbours_Å": "H 1.02, H 1.03, Y 2.33, Y 2.48", "other_bonds_changed": {"made": {"O–Y": 6, "Y–N(Y)": 1}, "parted": {"O–Y": 4}}, "gap_at_Γ_eV": {"r²SCAN+rVV10": 4.03, "PBE0-D3(BJ)": 5.84}}, "rates": {"25 °C": {"log10_prefactor_per_s": 15.1, "log10_rate_once_there_per_s": 11.0, "log10_rate_at_1_bar_per_s": 7.6, "its_range_over_the_methods": [2.5, 10.1], "free_energy_of_reaction_eV": 0.05}, "400 °C": {"log10_prefactor_per_s": 14.0, "log10_rate_once_there_per_s": 12.1, "log10_rate_at_1_bar_per_s": 5.9, "its_range_over_the_methods": [3.7, 7.1], "free_energy_of_reaction_eV": 0.64}, "900 °C": {"log10_prefactor_per_s": 13.7, "log10_rate_once_there_per_s": 12.6, "log10_rate_at_1_bar_per_s": 5.6, "its_range_over_the_methods": [4.3, 6.3], "free_energy_of_reaction_eV": 1.37}}}, "doubts": ["Some of these results are doubtful; see the notes after them."], "notes_on_the_results": {"doubts": ["With the gas taken from the path's start, the film relaxes to a form 0.32 eV over its first, so energies over the bare film may be too high by as much, and the barrier off by as much."]}}], "run_times": ["r²SCAN+rVV10 relaxation of the film alone, in VASP, 3 runs (105 atoms): 367 to 1,310 s each on 16 vCPUs (AMD EPYC, Intel Xeon).", "a search for the reaction's paths with the learned potential PET-MAD and D3(BJ), 3 runs (109 atoms): 4,103 to 7,281 s each on 8 vCPUs (AMD EPYC, Intel Xeon).", "r²SCAN+rVV10 search for the saddle and its two sides, in VASP, with the learned potential PET-MAD choosing the steps, 6 runs (109 atoms): 1,970 to 6,972 s each on 16 vCPUs (AMD EPYC, Intel Xeon).", "r²SCAN+rVV10 relaxation of the products, in VASP, with the learned potential PET-MAD choosing the steps, 6 runs (109 atoms): 411 to 1,131 s each on 16 vCPUs (AMD EPYC, Intel Xeon).", "single points in r²SCAN+rVV10, then rev-vdW-DF2, then r²SCAN, then PBE0-D3(BJ), in VASP, 24 runs (4 to 109 atoms): 165 to 5,806 s each on 16 vCPUs (AMD EPYC, Intel Xeon).", "r²SCAN+rVV10 vibrations of the reacting atoms, by finite differences, in VASP, 24 runs (105 to 109 atoms): 1,211 to 4,710 s each on 16 vCPUs (AMD EPYC, Intel Xeon).", "r²SCAN+rVV10 single points with no spin, opposed spins and as a triplet, in VASP, 12 runs (109 atoms): 877 to 2,393 s each on 16 vCPUs (AMD EPYC, Intel Xeon).", "r²SCAN+rVV10 relaxation of the film once the gas is taken out, in VASP, with the learned potential PET-MAD choosing the steps, 7 runs (105 atoms): 509 to 1,811 s each on 16 vCPUs (AMD EPYC, Intel Xeon).", "r²SCAN+rVV10 relaxation and vibrations of the free gas, in VASP (4 atoms): 650 s on 16 vCPUs (Intel Xeon)."]}